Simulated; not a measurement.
{"formula": "MnSi(BO3)2", "space_group": "R-3", "property": "lattice thermal conductivity", "of": {"temperature_K": 300}, "method": {"name": "the phonons' Boltzmann equation with three-phonon, four-phonon and isotope scattering but none by spins, and wave-like tunnelling between branches, on forces from r²SCAN+U", "program": "The DFT code, phono3py 4.13 and FourPhonon 1.3, with our own scripts for the force constants", "known_error": "In our test of r²SCAN near 300 K on 44 crystals that are bonded in three dimensions, it lay typically 13% above single crystals' measured values and 50% above polycrystals', and one in ten was off by a factor of 2. None of those was a metal or a magnet, or held hydrogen."}, "notes": ["The conductivity is a mean over directions, for the perfect lattice as it is at 0 K, whether or not that survives to this temperature.", "The force constants were fitted to the forces in 70 randomly displaced supercells, with Born charges found by perturbation theory with PBEsol+U, on the crystal as relaxed in that, with a U of 3.9 eV on Mn.", "The strongest bonds set the cubic forces' share, which says little of a loosely held atom.", "The carriers' medians are weighted by the heat that each mode carries, and that of the free path needn't be the product of the other two. These medians follow whichever modes still carry the heat, so more scattering can raise them.", "Branches are counted from the lowest at each wavevector.", "The phonons' mesh has 1,089 wavevectors, and a listed mode's share of the heat is that of all its equivalent wavevectors together. The modes nearest Γ also stand for the longer waves that the mesh misses, so their shares, and those of the lowest frequencies, depend on the mesh.", "Tunnelling between branches is in the conductivity, and is left out of the shares of the heat and of the medians.", "The crystal is taken as perfectly ordered, and any mixing of its elements on one kind of site, as in a solid solution, would usually lower the conductivity, and greatly if their masses differ widely.", "The heat capacity and the diffusivity too are the vibrations' alone.", "Wavevectors q are in the reciprocal axes of the conventional cell.", "The remaining notes are on the crystal's structure and ground state.", "In our tests on oxides of divalent Mn or Ni, the gap in r²SCAN with a U was mostly too narrow, by up to 1.8 eV.", "r²SCAN+U can choose the wrong magnetic order, or give one to a crystal that really has none."], "values": {"conductivity_W_per_m_K": 15, "conductivity_by_axis_W_per_m_K": {"a": 17, "b": 17, "c": 9.8}, "isotopically_pure_conductivity_W_per_m_K": 15, "conductivity_in_100_nm_grains_W_per_m_K": 9.9, "conductivity_by_axis_within_one_100_nm_grain_W_per_m_K": {"a": 12, "b": 12, "c": 5.6}, "frequency_below_which_heat_is_carried_in_100_nm_grains_cm-1": {"50%": 149, "90%": 419}, "percent_of_heat_by_the_lowest_three_branches_in_100_nm_grains": 56, "lattice_thermal_diffusivity_mm2_per_s": 5.4, "isochoric_heat_capacity_MJ_per_m3_K": 2.75, "heat_carriers": {"median_free_path_nm": 33, "median_speed_km_per_s": 4.7, "median_lifetime_ps": 6.8, "percent_of_heat_capacity_that_carries_half_the_heat": 1.3}, "frequency_below_which_heat_is_carried_cm-1": {"50%": 114, "90%": 358}, "percent_of_heat_by_frequency_cm-1": {"0 to 50": 5, "50 to 100": 40, "100 to 150": 19, "150 to 200": 7, "200 to 250": 10, "250 to 300": 6, "300 to 350": 2, "350 to 400": 3, "400 to 450": 2, "450 to 500": 1, "over 500": 5}, "percent_of_heat_by_branch": {"1": 22, "2": 23, "3": 24, "4": 4, "5": 7, "6": 6, "7 to 30": 14}, "modes_that_carry_the_most_heat": [{"branch": 3, "at": "q = (1/11, 0, 0)", "equivalent_wavevectors": 6, "frequency_cm-1": 81, "speed_km_per_s": 10, "lifetime_ps": 22, "percent_of_heat": 7.4}, {"branch": 3, "at": "q = (0, 0, 1/3)", "equivalent_wavevectors": 2, "frequency_cm-1": 58, "speed_km_per_s": 7.5, "lifetime_ps": 60, "percent_of_heat": 3.9}, {"branch": 2, "at": "q = (1/11, 0, 0)", "equivalent_wavevectors": 6, "frequency_cm-1": 49, "speed_km_per_s": 6.2, "lifetime_ps": 29, "percent_of_heat": 3.6}, {"branch": 2, "at": "q = (1/11, 0, 1/3)", "equivalent_wavevectors": 6, "frequency_cm-1": 54, "speed_km_per_s": 5.2, "lifetime_ps": 35, "percent_of_heat": 2.7}, {"branch": 3, "at": "q = (0, 1/11, 1/3)", "equivalent_wavevectors": 6, "frequency_cm-1": 88, "speed_km_per_s": 8.6, "lifetime_ps": 12, "percent_of_heat": 2.5}, {"branch": 1, "at": "q = (0, 1/11, 1/3)", "equivalent_wavevectors": 6, "frequency_cm-1": 56, "speed_km_per_s": 5.1, "lifetime_ps": 32, "percent_of_heat": 2.4}, {"branch": 3, "at": "q = (1/11, 0, 1/3)", "equivalent_wavevectors": 6, "frequency_cm-1": 95, "speed_km_per_s": 9.2, "lifetime_ps": 8.7, "percent_of_heat": 2.1}, {"branch": 1, "at": "q = (1/11, 0, 1/3)", "equivalent_wavevectors": 6, "frequency_cm-1": 52, "speed_km_per_s": 5.3, "lifetime_ps": 23, "percent_of_heat": 1.9}], "heat_capacity_weighted_anharmonic_linewidth_percent_of_frequency": 1.0, "cubic_forces_at_classical_thermal_displacements_percent_of_harmonic": 11, "four_phonon_percent_of_heat_carrying_phonons_scattering": 5, "tunnelling_percent_of_conductivity": 2}, "structure": {"cell": {"a": 4.546, "c": 14.534}, "sites": [["Mn", "3a", 0, 0, 0], ["Si", "3b", 0, 0, 0.5], ["B", "6c", 0, 0, 0.2357], ["O", "18f", 0.0106, 0.3901, 0.9053]], "relaxed_in": "r²SCAN+U (U = 1.7 eV on Mn)", "starting_structure": "a calculated one from the Open Quantum Materials Database"}, "ground_state": {"method": "r²SCAN+U", "program": "dft", "energy_above_hull_meV_per_atom": 59, "magnetic_order": "antiferromagnetic"}, "notes_on_the_results": {"notes": ["The forces are those of the antiferromagnetic state that was calculated, at 0 K. Its spins then have less symmetry than the crystal, so the fit averages the force constants over their domains, and misses the harmonic forces by 0.7%. Heat that the spins carry is left out, and so is their scattering of phonons. That scattering would lower the lattice's part, above all where the spins are disordered. In our test at 300 K, MnF₂, MnO and MnTe, and NiO and Fe₂O₃ with a U, came out at 0.7 to 1.4 times their measured conductivities, but Cr₂O₃ at 3.4 times.", "The conductivity would be 6% higher without four-phonon scattering, and 1% lower in the relaxation-time approximation.", "Our own correction for the longest sound waves, which phono3py's mesh samples poorly, gives 12% of the conductivity.", "The grains' walls are taken to scatter every phonon. The conductivity in grains includes 0.32 W/(m K) of tunnelling, which was calculated again with the walls' scattering added to the modes' widths. The values by axis within one grain include tunnelling.", "By the fitted force constants, the lowest optical mode at Γ is 188 cm⁻¹, moving the atoms mostly perpendicular to c, with 71% of its kinetic energy on Mn and 21% on O; and the lowest mode of the waves that double the cell, at q = (0, 0, 3/2), is 106 cm⁻¹, moving the atoms mostly perpendicular to c, with 66% of its kinetic energy on O, 20% on Si and 14% on B. A mode can be low because its atoms are heavy, so these shares needn't show which atom is held most loosely.", "A separate calculation of its harmonic spectrum, by frozen waves, found no imaginary mode at its own wavevectors."]}, "run_times": {"this_property": ["Drawing of randomly displaced supercells: 3 s on 4 vCPUs (AMD EPYC).", "r²SCAN+U single point, 74 runs (spin-polarised): from 7 s (60 atoms, 9 k-points) to 28 s (100 atoms, 2×2×2 k-mesh) on 16 vCPUs (AMD EPYC), summing to 19 min.", "PBEsol+U single point (20 atoms, 60 k-points, spin-polarised): 15 s on 4 vCPUs (AMD EPYC).", "PBEsol+U single point (20 atoms, 224 k-points, spin-polarised): 12 s on 16 vCPUs (AMD EPYC).", "PBEsol+U relaxation (20 atoms, 60 k-points, spin-polarised, 6 steps): 10 s on 16 vCPUs (AMD EPYC).", "PBEsol+U single point with band energies, 2 runs (20 atoms, 224 k-points, spin-polarised): 15 s (bands at 59 k-points) and 24 s (bands at 218 k-points) on 16 vCPUs (AMD EPYC).", "PBEsol+U DFPT permittivity and Born charges with their ground state (20 atoms, 60 k-points, further k-points of its own for the field's response, spin-polarised): 24 s on 16 vCPUs (AMD EPYC).", "phono3py and FourPhonon, phonon Boltzmann transport with three-phonon scattering and randomly sampled four-phonon processes, after a fit of force constants to given forces (10 atoms, 1,089 three-phonon q-points): 4.2 min on 16 vCPUs (AMD EPYC).", "Together these used 6.6 vCPU-hours."]}}